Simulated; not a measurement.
{"formula": "Na3Tl3FeBr8", "space_group": "C2/m", "property": "magnetic ground state among collinear orders", "method": {"name": "r²SCAN+U+rVV10 (U = 2.5 eV on Fe)", "program": "dft", "known_error": "On oxides and halides with a U in our tests, it told rightly whether a magnet has a net moment or is an antiferromagnet in 158 of 184, missed measured ordered moments by 0.3 μB on average, and gave an order to 10 of 11 that really have none. Its competing phases and elements may have used any of our builds. Put on one zero, their energies agreed within 0.13 meV per atom in nine of ten, but about one magnetic run in fifty ended in another state."}, "notes": ["The moments are spins alone, and a site's is that within a sphere whose radius is about 0.4 of its atom's shortest bond.", "The values with spin–orbit coupling rest on a further run, with no atom moved and the spins started along c. All the others leave it out.", "In our tests on five chlorides and bromides, the gap in r²SCAN with a U was up to 1.5 eV too narrow.", "With a U, an order of the d orbitals can distort a crystal far more than it really does."], "caution": "Some of these results are doubtful; see the notes after them.", "structure": {"cell": {"a": 14.562, "b": 8.414, "c": 9.066, "beta": 122.26}, "sites": [["Na", "2a", 0, 0, 0], ["Na", "4e", 0.25, 0.25, 0], ["Tl", "2d", 0, 0.5, 0.5], ["Tl", "4f", 0.25, 0.25, 0.5], ["Fe", "2b", 0, 0.5, 0], ["Br", "4i", 0.2377, 0, 0.2133], ["Br", "4i", 0.2802, 0, 0.8009], ["Br", "8j", 0.0103, 0.2721, 0.8035]], "relaxed_in": "r²SCAN+U+rVV10 (U = 2.5 eV on Fe)", "starting_structure": "a calculated one from the Alexandria database"}, "values": {"magnetic_order": "antiferromagnetic", "kind_of_order_is_decided_in_this_method": true, "net_moment_μB_per_formula_unit": 0.0, "site_moments_μB": {"Fe": [3.68, -3.68]}, "with_spin_orbit": {"sizes_of_spin_moments_μB": {"Fe": 3.67}}, "without_it_on_the_same_k_points": {"sizes_of_spin_moments_μB": {"Fe": 3.68}}, "list_of_orders": [{"order": "the ground state's order (spins opposed in half of the Fe–Fe pairs at 8.41 Å and all at 9.07 Å)", "energy_meV_per_magnetic_atom": -0.5}, {"order": "spins opposed in all of the Fe–Fe pairs at 8.41 Å and none at 9.07 Å", "energy_meV_per_magnetic_atom": -0.4}, {"order": "spins opposed in half of the Fe–Fe pairs at 8.41 Å and none at 9.07 Å", "energy_meV_per_magnetic_atom": -0.4}, {"order": "spins opposed in all of the Fe–Fe pairs at 8.41 Å and all at 9.07 Å", "energy_meV_per_magnetic_atom": -0.4}, {"order": "parallel spins", "energy_meV_per_magnetic_atom": 0}]}, "ground_state": {"method": "r²SCAN+U+rVV10", "program": "dft", "energy_above_hull_meV_per_atom": 46}, "notes_on_the_results": {"notes": ["By their coarse meshes of k-points, the list's energies can be several meV off.", "The crystal's structure is within 0.1 Å of space group R-3m.", "The crystal's relaxation began in space group R-3m with 15 atoms in the primitive cell, and didn't keep that symmetry.", "Spins are opposed in 2/3 of the Fe–Fe pairs at 8.41 Å and in 2/3 at 9.07 Å. The spins form alternating (−1 1 1) layers, 6.2 Å apart. With its spins parallel, the net moment is 4.00 μB per formula unit, which counts the spin outside the spheres too. The spins lie 8.4 Å or more apart and hardly couple, so they would be paramagnetic at all but the lowest temperatures.", "This is the lowest state found from seven collinear starts. The list's distances and energies, per Fe, are from rougher runs with fewer k-points, on the structure relaxed from parallel spins. With the full k-points, and relaxed only where that promised a gain, this state lies 0.5 meV per Fe below parallel spins. Relaxing this order promised next to no gain, so its structure is the one to which the parallel start relaxed. The list leaves out further states, from −0.2 up.", "The electrons with a U may settle in several states, and this is the lowest that a search found in this cell. The orbitals with a U have less symmetry than the starting structure, and the atoms were free to follow."]}}